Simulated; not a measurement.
{"formula": "Zr2Ni2IrPtAl2", "space_group": "P-4m2", "property": "relaxed structure and formation energy", "method": {"name": "r²SCAN", "program": "dft", "known_error": "On magnetic metals in our tests, it missed measured formation enthalpies by 0.08 eV per atom and volumes by 2% on average. Its competing phases and elements may have used any of our builds. Put on one zero, their energies agreed within 0.13 meV per atom in nine of ten, but about one magnetic run in fifty ended in another state."}, "notes": ["A learned potential took the relaxation's first steps, and DFT finished it. No distortion of lower symmetry was looked for, except any that an order of spins or orbitals brings, so the crystal may be unstable against one.", "The values with spin–orbit coupling rest on a further run, with no atom moved and the spins started along c. All the others leave it out.", "The hull is built from a list of measured and predicted phases of these elements, in the same method. Most of those were relaxed by a learned potential and then loosely by DFT, which in a few left the potential's cell as it was.", "In our tests the cohesive energies of 22 transition metals missed by 0.4 eV per atom on average, and a compound carries its elements' errors in proportion.", "The states at the Fermi level are averaged over about 0.1 eV.", "A label such as Ni1 counts that element's sites, in the structure's order.", "The formation energy is relative to ω-Zr (lower in r²SCAN than its usual form), ferromagnetic fcc Ni, fcc Ir, fcc Pt and fcc Al.", "Our list of phases has no other structure of this formula, so none was compared."], "caution": "Some of these results are doubtful; see the notes after them.", "values": {"formation_energy_eV_per_atom": -0.823, "energy_above_hull_meV_per_atom": 67, "cohesive_energy_eV_per_atom": 5.91, "band_gap_eV": 0.0, "states_at_fermi_level_per_eV_per_atom": 0.35, "unenhanced_sommerfeld_coefficient_mJ_per_K2_per_mol_of_atoms": 0.83, "density_g_per_cm3": 10.02, "volume_Å3_per_atom": 15.36, "magnetic_order": "antiferromagnetic", "kind_of_order_is_decided_in_this_method": true, "net_moment_μB_per_formula_unit": 0.0, "formation_energy_with_spin_orbit_eV_per_atom": -0.817, "band_gap_with_spin_orbit_eV": 0.0, "states_at_fermi_level_with_spin_orbit_per_eV_per_atom": 0.36, "dimensions_of_bonding": 3, "is_polar": false, "nearest_neighbours_Å": {"Ir–Al": 2.7, "Ni–Al": 2.7, "Zr–Ni": 2.71, "Zr–Pt": 2.72}, "neighbours": {"Zr": "4 Ni (2 at 2.71 and 2 at 2.72 Å), 2 Ir at 2.71 Å, 2 Pt at 2.72 Å and 6 Al (4 at 3.10, 1 at 3.16 and 1 at 3.24 Å)", "Ni1": "4 Al at 2.70 Å, 4 Zr at 2.71 Å, 4 Ir at 3.10 Å and 2 Pt at 3.20 Å", "Ni2": "4 Zr at 2.72 Å, 4 Al at 2.73 Å and 4 Pt at 3.10 Å", "Ir": "4 Al at 2.70 Å, 4 Zr at 2.71 Å and 4 Ni at 3.10 Å", "Pt": "4 Zr at 2.72 Å, 4 Al at 2.73 Å and 6 Ni (4 at 3.10 and 2 at 3.20 Å)", "Al": "4 Ni (2 at 2.70 and 2 at 2.73 Å), 2 Ir at 2.70 Å, 2 Pt at 2.73 Å and 6 Zr (4 at 3.10, 1 at 3.16 and 1 at 3.24 Å)"}, "lowest_mixture_of_other_formulas": [{"formula": "Zr6Ni16Al7", "space_group": "Fm-3m", "share_of_atoms": 0.453, "formation_energy_eV_per_atom": -0.616, "structure_is_from": "Alexandria"}, {"formula": "ZrIr5Al4", "space_group": "P4/mmm", "share_of_atoms": 0.156, "formation_energy_eV_per_atom": -1.04, "structure_is_from": "Alexandria"}, {"formula": "ZrIrAl", "space_group": "Pnma", "share_of_atoms": 0.141, "formation_energy_eV_per_atom": -1.024, "structure_is_from": "Alexandria"}, {"formula": "ZrPt", "space_group": "Cmcm", "share_of_atoms": 0.125, "formation_energy_eV_per_atom": -1.207, "structure_is_from": "the Materials Project"}, {"formula": "Pt2ZrAl", "space_group": "P6_3/mmc", "share_of_atoms": 0.125, "formation_energy_eV_per_atom": -1.237, "structure_is_from": "our own calculations"}], "energy_above_that_mixture_meV_per_atom": 67}, "structure": {"cell": {"a": 4.383, "c": 6.397}, "sites": [["Zr", "2g", 0, 0.5, 0.2484], ["Ni", "1a", 0, 0, 0], ["Ni", "1c", 0.5, 0.5, 0.5], ["Ir", "1b", 0.5, 0.5, 0], ["Pt", "1d", 0, 0, 0.5], ["Al", "2g", 0, 0.5, 0.7542]], "relaxed_in": "r²SCAN", "before_relaxation": {"source": "a calculated one from the Open Quantum Materials Database", "space_group": "P-4m2", "cell": {"a": 4.456, "c": 6.295}, "sites": [["Zr", "2g", 0, 0.5, 0.2482], ["Ni", "1a", 0, 0, 0], ["Ni", "1c", 0.5, 0.5, 0.5], ["Ir", "1b", 0.5, 0.5, 0], ["Pt", "1d", 0, 0, 0.5], ["Al", "2g", 0, 0.5, 0.7526]]}}, "notes_on_the_results": {"notes": ["Only some starts reach its moments, and DFT often gives such a metal moments that the real one lacks, so this one's may not be real."]}, "run_times": {"relaxation_and_ground_state": ["The learned potential PET-OMat, first guess at the structure, which DFT may not use (8 atoms): 9 s on 4 vCPUs (AMD EPYC).", "r²SCAN single point, 12 runs: from 10 s (8 atoms, 256 k-points, light settings) to 24 s (8 atoms, 256 k-points, spin-polarised, light settings) on 4 vCPUs (AMD EPYC), summing to 3.8 min.", "r²SCAN single point, 12 runs (16 atoms, spin-polarised): from 15 s (128 k-points, light settings) to 56 s (384 k-points) on 16 vCPUs (AMD EPYC), summing to 5.1 min.", "r²SCAN relaxation, 2 runs (8 atoms, 294 k-points, 5 steps): 22 to 25 s each on 4 vCPUs (AMD EPYC).", "r²SCAN relaxation, 2 runs (16 atoms, spin-polarised): 51 s (144 k-points, 8 steps) and 2.2 min (384 k-points, 9 steps) on 16 vCPUs (AMD EPYC).", "r²SCAN single point with band energies (16 atoms, 384 k-points, bands at 282 k-points, spin-polarised): 94 s on 16 vCPUs (AMD EPYC).", "r²SCAN single point with density of states (16 atoms, 105 k-points, 840-point k-mesh for the density of states, spin-polarised): 50 s on 16 vCPUs (AMD EPYC).", "r²SCAN+SOC single point with density of states (16 atoms, 105 k-points, 840-point k-mesh for the density of states): 2.4 min on 16 vCPUs (AMD EPYC).", "Together these used 3.8 vCPU-hours."]}}